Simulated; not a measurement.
{"formula": "Hf6ZrTi2", "space_group": "P6/mmm", "property": "optical response and colour of a metal", "method": {"name": "r²SCAN", "program": "dft", "known_error": "In our tests on 21 metals, its reflectance near 633 nm missed the measured one by 4 percentage points in the median, but by 19 to 28 in copper, TiN and AuAl₂, and in an earlier test by 38 in VN."}, "notes": ["The spectrum is that of independent particles, without local fields or spin–orbit coupling. The free electrons' damping isn't calculated, but taken as 0.1 eV. The transitions between bands are smeared by 0.1 eV, and their lifetimes, which would smooth peaks and dips, are left out.", "A reflectance is a flat surface's at normal incidence, and the colour is that of its mirror reflection in daylight. They and ε are means over polarisations. The film is free-standing and has that mean ε, and the sunlight is AM1.5G. The sphere is far smaller than the wavelength, and a value for a range is a mean over photon energy.", "These are the figures of the magnetic order that is given, and can change much with that order. The plasma energy and colour can be far off if the moments are false.", "The lowest plasmon is taken as the first energy at which ε₁ rises through zero with an ε₂ under 2, or under 5 if that zero is sharp. The strongest peak of energy loss can lie far higher. Over 8 eV ε₁ often grazes zero, so the plasmon can be many eV wide, and another zero could have counted. Its energy hasn't been tested against measurement.", "The remaining notes are on the crystal's structure and ground state.", "r²SCAN can give a metal moments that are too large, or that the real one lacks, and can choose the wrong order."], "values": {"unscreened_plasma_energy_of_free_electrons_eV": 2.83, "least_unscreened_plasma_energy_over_polarisations_eV": 2.52, "polarisation_of_plasmon_and_onset": "across c", "lowest_plasmon_eV": 16.84, "interband_onset_eV": null, "reflectance_percent": {"450 nm": 55, "550 nm": 58, "633 nm": 55, "650 nm": 55}, "permittivity_at_633_nm": {"ε1": 4.1, "ε2": 24}, "interband_ε2": {"0.5 eV": 63, "0.75 eV": 53, "1 eV": 41, "1.25 eV": 29, "1.5 eV": 24, "2 eV": 24, "3 eV": 16, "5 eV": 7.9}, "colour_CIELAB": {"L*": 80, "a*": -1, "b*": 2, "C*": 2}, "sunlight_absorbed_by_an_opaque_piece_percent": 42, "daylight_through_a_10_nm_film_percent": 18, "width_of_hyperbolic_range_eV": 0.0, "absorption_of_a_small_sphere_in_water_um2_per_um3": {"400 to 700 nm": 13, "700 to 1350 nm": 4.5}, "mean_interband_ε2_from_800_to_2500_nm": 41}, "structure": {"cell": {"a": 4.927, "c": 9.147}, "sites": [["Hf", "2e", 0, 0, 0.3372], ["Hf", "4h", "1/3", "2/3", 0.1731], ["Zr", "1a", 0, 0, 0], ["Ti", "2d", "1/3", "2/3", 0.5]], "relaxed_in": "r²SCAN", "starting_structure": "a calculated one from the Alexandria database"}, "ground_state": {"method": "r²SCAN", "program": "dft", "energy_above_hull_meV_per_atom": 60, "magnetic_order": "antiferromagnetic"}, "notes_on_the_results": {"notes": ["The free electrons' plasma energy is 2.83 eV (3.0 across c and 2.5 along c). The plasmon is given for light polarised across c, where the crystal conducts best. That polarisation's ε₁ first rises through zero at 0.49 eV, but with an ε₂ of 84 that is too damped to count as a plasmon. The lowest zero that is sharp, or has little loss, is the plasmon at 16.84 eV.", "For light polarised across c, the ε₂ of the transitions between bands is already over 1 at 0.3 eV, the lowest energy that is looked at, so no onset is given. A clear window, in which it stays under 1 just above the plasmon, is looked for only where the plasmon lies under 5 eV.", "At 633 nm, by axis, ε is −0.45 + 25i across c and 13 + 23i along c. Depending on the polarisation, it reflects 57% across c and 51% along c, a contrast of 6 points.", "The absorption of a small sphere of it in water has no strong, clear peak between 0.5 and 5 eV, but rises to 68 μm² per μm³ by 5 eV. The sphere's plasmon needs ε₁ near −3.5 and a small ε₂.", "From 1.83 eV to 3.03 eV, ε₁ is negative for one polarisation and positive for another, and that is the widest of several such stretches. But to count as hyperbolic it has to be larger in size than ε₂ in both, and no such range is 0.05 eV wide. Within that stretch it comes nearest at 2.68 eV, where ε is −4.4 + 19i across c and 3.6 + 19i along c."]}, "run_times": {"this_property": ["r²SCAN single point with independent-particle optics (9 atoms, 600 k-points, 198 bands, k·p interpolation between the k-points, spin-polarised): 7.7 min on 4 vCPUs (Intel Xeon)."]}}